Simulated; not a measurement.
{"formula": "Cs4La3USe8", "space_group": "R-3m", "property": "orbital make-up of the electronic states", "method": {"name": "r²SCAN+rVV10, with Löwdin's projections of the states", "program": "our DFT code", "known_error": "In our tests on 61 crystals, our DFT code and VASP agreed within 0.05 eV on a centre and 1 point on a share nine times in ten, but another choice of orbitals often changes a share by 10 to 60% of itself, and typically moves a centre by 0.1 eV, or by 0.3 for an early metal's d and 0.7 for a metal's p."}, "notes": ["Our DFT code projects the states on free atoms' orbitals, made orthogonal by Löwdin's method, and our own script averages over energy, so counts and shares are approximate.", "A shell's centre is the mean energy of the middle 80% of its filled states, over all its element's atoms, and its marks are the means around their 10% and 90% points. Its count includes its share of the bonds, so a formally empty shell has one too.", "Energies are from the valence-band top, and states are counted down to −12 eV, or −17 for Cs 5p, La 5d, U 6d and Se 4p. A shell may have gaps between its marks, so its centre is a mean and needn't be a level. Weight in a distant band can pull a mark far out, and the centre too.", "In reality the 5f states of U are much changed by spin–orbit coupling and by correlation, which are left out, so their figures are only a rough guide.", "The shares of the highest filled and the lowest empty state are means over any states that are degenerate with them. Those within 0.3 eV can differ, since a flatter band nearby can outweigh that state.", "The rest of the states lies in shells that aren't named, such as most elements' outer s, or in no orbital, as between the atoms. Most metals' empty p shells aren't projected on, so their neighbours' counts and shares take in part of that weight.", "The empty d shell of Cs isn't projected on, so the other atoms' shares take in part of that weight.", "The d shells of La and U are wide enough to take in part of the neighbours' states, so their weight in the filled states can be too high.", "The f shell of La is empty in the free atom, so its count is mixed in from other states, and its weight in the filled states depends much on the projection.", "These states are calculated without spin–orbit coupling, which would split Cs 5p and Se 4p.", "The remaining notes are on the crystal's structure and ground state.", "A partly filled 5f shell has several states in r²SCAN, and a calculation can end in one that is up to 0.1 eV per atom above the lowest, with another gap and another ranking of the magnetic orders.", "The ground state's moments on uranium are the spins alone, without the orbital moments that spin–orbit coupling brings. The real moments on uranium, and their order, may be quite different, or they may vanish.", "r²SCAN puts the filled 5f levels of uranium too high and the empty ones too low, so the real gap may be much wider than r²SCAN's.", "The ground state's band edges weren't searched for again with spin–orbit coupling, so its gap with that may be too wide. The ground state's two gaps alone don't show whether spin–orbit coupling has inverted the bands.", "With spin–orbit coupling a gap in r²SCAN+rVV10 is usually too narrow, unless the bands are inverted, so it needn't be nearer the real one than the gap without.", "r²SCAN+rVV10 can choose the wrong magnetic order, or give one to a crystal that really has none."], "caution": "The crystal's structure or ground state is in some doubt; see the notes after the results.", "structure": {"cell": {"a": 8.864, "c": 24.965}, "sites": [["Cs", "3a", 0, 0, 0], ["Cs", "9e", 0.5, 0, 0], ["La", "9d", 0.5, 0, 0.5], ["U", "3b", 0, 0, 0.5], ["Se", "6c", 0, 0, 0.2313], ["Se", "18h", 0.1645, 0.8355, 0.5641]], "relaxed_in": "r²SCAN+rVV10", "starting_structure": "a calculated one from the Alexandria database"}, "values": {"filled_shells": {"Cs 5p": {"electrons_per_atom": 6.0, "centre_eV": -9.91, "lower_mark_eV": -10.2, "upper_mark_eV": -9.7}, "La 5d": {"electrons_per_atom": 1.7, "centre_eV": null, "lower_mark_eV": null, "upper_mark_eV": -2.8}, "La 4f": {"electrons_per_atom": 0.2, "centre_eV": -2.59, "lower_mark_eV": -3.4, "upper_mark_eV": -2.2}, "U 6d": {"electrons_per_atom": 1.9, "centre_eV": null, "lower_mark_eV": null, "upper_mark_eV": -2.9}, "U 5f": {"electrons_per_atom": 3.2, "centre_eV": -0.1, "lower_mark_eV": -1.7, "upper_mark_eV": 0.0}, "Se 4p": {"electrons_per_atom": 4.8, "centre_eV": -3.09, "lower_mark_eV": -4.0, "upper_mark_eV": -2.4}}, "shares_within_0.3_eV_of_the_valence_band_top_percent": {"U 5f": 93, "Se 4p": 3, "La 5d": 2, "the rest": 1}, "shares_within_0.3_eV_of_the_conduction_band_bottom_percent": {"La 5d": 50, "U 6d": 14, "Se 4p": 6, "La 4f": 2, "U 5f": 1, "the rest": 26}, "shares_of_the_highest_filled_state_percent": {"U 5f": 92, "Se 4p": 4, "La 5d": 2, "La 4f": 1, "the rest": 1}, "shares_of_the_lowest_empty_state_percent": {"La 5d": 47, "U 6d": 21, "Se 4p": 5, "the rest": 27}}, "ground_state": {"method": "r²SCAN+rVV10", "program": "our DFT code", "energy_above_hull_meV_per_atom": 1, "magnetic_order": "antiferromagnetic", "kind_of_order_is_decided_in_this_method": false}, "notes_on_the_results": {"notes": ["Part of La 5d lies far down, among the s bands, which pull its lower mark down to −11.8 eV, and can pull its centre too, which comes out at −4.09 eV, so neither is given as a value.", "Part of U 6d lies far down, among the s bands, which pull its lower mark down to −13.2 eV, and can pull its centre too, which comes out at −4.55 eV, so neither is given as a value.", "The highest energy at which Cs 5p holds most of the states is −9.64 eV, and the next band begins 5.00 eV above that.", "The remaining notes are on the crystal's structure and ground state.", "The magnetic order is undecided, since the orders that were compared may have ended in different structures or states."]}, "run_times": {"this_property": ["Our DFT code, r²SCAN+rVV10 single point with density of states (32 atoms, 36 k-points, 210-point k-mesh for the density of states, spin-polarised): 17 min on 16 vCPUs (Intel Xeon)."]}}